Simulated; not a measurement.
{"formula": "Ba2Mg4Sn3Sb", "space_group": "P-4m2", "property": "relaxed structure and formation energy", "method": {"name": "r²SCAN", "program": "dft", "known_error": "On alloys and other crystals with few anions or none in our tests, it missed measured formation enthalpies by 0.05 eV per atom and volumes by 1.5% on average. Its competing phases and elements may have used any of our builds. Put on one zero, their energies agreed within 0.13 meV per atom in nine of ten, but about one magnetic run in fifty ended in another state."}, "notes": ["A learned potential took the relaxation's first steps, and DFT finished it. No distortion of lower symmetry was looked for, except any that an order of spins or orbitals brings, so the crystal may be unstable against one.", "The values with spin–orbit coupling rest on a further run, with no atom moved. All the others leave it out.", "The hull is built from a list of measured and predicted phases of these elements, in the same method. Most of those were relaxed by a learned potential and then loosely by DFT, which in a few left the potential's cell as it was.", "The states at the Fermi level are averaged over about 0.1 eV.", "A label such as Mg1 counts that element's sites, in the structure's order.", "Our list of phases has no other structure of this formula, so none was compared.", "r²SCAN puts grey tin, the reference for Sn, about 0.1 eV per atom too far below white tin, the metal (against the real difference in Mehl et al., arXiv:2010.07168). So a metal's formation energy can be about 0.1 eV too high for each Sn atom, as our fit to measured intermetallics also finds, with a wide scatter. That changes its energy above the hull only where elemental Sn is a competing phase."], "structure": {"cell": {"a": 4.973, "c": 11.91}, "sites": [["Ba", "2g", 0, 0.5, 0.2531], ["Mg", "1a", 0, 0, 0], ["Mg", "1b", 0.5, 0.5, 0], ["Mg", "2g", 0, 0.5, 0.6301], ["Sn", "1c", 0.5, 0.5, 0.5], ["Sn", "2g", 0, 0.5, 0.865], ["Sb", "1d", 0, 0, 0.5]], "relaxed_in": "r²SCAN", "before_relaxation": {"source": "a calculated one from the Alexandria database", "space_group": "P-4m2", "cell": {"a": 4.998, "c": 11.978}, "sites": [["Ba", "2g", 0, 0.5, 0.2545], ["Mg", "1a", 0, 0, 0], ["Mg", "1b", 0.5, 0.5, 0], ["Mg", "2g", 0, 0.5, 0.6297], ["Sn", "1c", 0.5, 0.5, 0.5], ["Sn", "2g", 0, 0.5, 0.865], ["Sb", "1d", 0, 0, 0.5]]}}, "values": {"formation_energy_eV_per_atom": -0.609, "energy_above_hull_meV_per_atom": 67, "cohesive_energy_eV_per_atom": 2.93, "band_gap_eV": 0.0, "states_at_fermi_level_per_eV_per_atom": 0.18, "unenhanced_sommerfeld_coefficient_mJ_per_K2_per_mol_of_atoms": 0.42, "density_g_per_cm3": 4.79, "volume_Å3_per_atom": 29.45, "magnetic_order": "none", "formation_energy_with_spin_orbit_eV_per_atom": -0.611, "band_gap_with_spin_orbit_eV": 0.0, "states_at_fermi_level_with_spin_orbit_per_eV_per_atom": 0.16, "dimensions_of_bonding": 3, "is_polar": false, "nearest_neighbours_Å": {"Mg–Sn": 2.8, "Mg–Sb": 2.93, "Ba–Mg": 3.78}, "neighbours": {"Ba": "8 Mg (4 at 3.78 and 4 at 3.91 Å), 6 Sn (4 at 3.79 and 2 at 3.85 Å) and 2 Sb at 3.85 Å", "Mg1 and Mg2": "4 Sn at 2.96 Å, 4 Mg at 3.52 Å and 4 Ba at 3.91 Å", "Mg3": "3 Sn (1 at 2.80 and 2 at 2.93 Å), 2 Sb at 2.93 Å and 4 Ba at 3.78 Å", "Sn1": "4 Mg at 2.93 Å, 4 Sb at 3.52 Å and 4 Ba at 3.85 Å [distorted cuboctahedron]", "Sn2": "5 Mg (1 at 2.80 and 4 at 2.96 Å) and 4 Ba at 3.79 Å", "Sb": "4 Mg at 2.93 Å, 4 Sn at 3.52 Å and 4 Ba at 3.85 Å [distorted cuboctahedron]"}, "lowest_mixture_of_other_formulas": [{"formula": "BaMg2Sn2", "space_group": "P4/nmm", "share_of_atoms": 0.75, "formation_energy_eV_per_atom": -0.578, "structure_is_from": "the Materials Project"}, {"formula": "BaMg2Sb2", "space_group": "P-3m1", "share_of_atoms": 0.25, "formation_energy_eV_per_atom": -0.969, "structure_is_from": "the Materials Project"}], "energy_above_that_mixture_meV_per_atom": 67}, "notes_on_the_results": {"notes": ["The formation energy is relative to bcc Ba, hcp Mg, grey Sn and rhombohedral Sb.", "No moments survive from a start with parallel spins."]}, "run_times": {"relaxation_and_ground_state": ["The learned potential PET-MAD, first guess at the structure, which DFT may not use (10 atoms): 11 s on 4 vCPUs (AMD EPYC).", "r²SCAN single point, 4 runs (10 atoms): from 10 s (100 k-points, light settings) to 25 s (294 k-points) on 4 vCPUs (AMD EPYC), summing to 67 s.", "r²SCAN relaxation (10 atoms, 128 k-points, 5 steps): 11 s on 16 vCPUs (AMD EPYC).", "r²SCAN single point with band energies (10 atoms, 144 k-points, bands at 102 k-points): 15 s on 16 vCPUs (AMD EPYC).", "r²SCAN single point with density of states (10 atoms, 64 k-points, 512-point k-mesh for the density of states): 28 s on 4 vCPUs (AMD EPYC).", "r²SCAN+SOC single point with density of states (10 atoms, 64 k-points, 512-point k-mesh for the density of states): 33 s on 16 vCPUs (AMD EPYC).", "Together these used 23 vCPU-minutes."]}}